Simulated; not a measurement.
{"formula": "Sr3La3Ge4", "space_group": "Amm2", "property": "orbital make-up of the electronic states", "method": {"name": "r²SCAN, with Löwdin's projections of the states", "program": "our DFT code", "known_error": "In our tests on 61 crystals, our DFT code and VASP agreed within 0.05 eV on a centre and 1 point on a share nine times in ten, but another choice of orbitals often changes a share by 10 to 60% of itself, and typically moves a centre by 0.1 eV, or by 0.3 for an early metal's d and 0.7 for a metal's p."}, "notes": ["Our DFT code projects the states on free atoms' orbitals, made orthogonal by Löwdin's method, and our own script averages over energy, so counts and shares are approximate.", "A shell's centre is the mean energy of the middle 80% of its filled states, over all its element's atoms, and its marks are the means around their 10% and 90% points. Its count includes its share of the bonds, so a formally empty shell has one too.", "Energies are from the Fermi level, and states are counted down to −12 eV, or −17 for La 5d, Ge 4s and Ge 4p. A shell may have gaps between its marks, so its centre is a mean and needn't be a level. Weight in a distant band can pull a mark far out, and the centre too.", "Densities of states are of both spins, and are converged to about 5%, except beside narrow peaks and in dips. Those at the Fermi level are averaged over about 0.1 eV, so beside a steep edge they take in its tail.", "The rest of the states lies in shells that aren't named, such as most elements' outer s, or in no orbital, as between the atoms. Most metals' empty p shells aren't projected on, so their neighbours' counts and shares take in part of that weight.", "The empty d shell of Sr is projected on for the shares, and not for the counts.", "The d shells of Sr and La are wide enough to take in part of the neighbours' states, so their weight in the filled states and at the Fermi level can be too high.", "The f shell of La is empty in the free atom, so its count is mixed in from other states, and its weight in the filled states and at the Fermi level depends much on the projection."], "caution": "The crystal's structure or ground state is in some doubt; see the notes after the results.", "values": {"filled_shells": {"La 5d": {"electrons_per_atom": 2.2, "centre_eV": -1.33, "lower_mark_eV": -5.5, "upper_mark_eV": -0.2}, "La 4f": {"electrons_per_atom": 0.1, "centre_eV": -0.94, "lower_mark_eV": -3.6, "upper_mark_eV": -0.2}, "Ge 4s": {"electrons_per_atom": 1.5, "centre_eV": -7.76, "lower_mark_eV": -9.1, "upper_mark_eV": -5.8}, "Ge 4p": {"electrons_per_atom": 3.3, "centre_eV": -1.6, "lower_mark_eV": -3.5, "upper_mark_eV": -0.5}}, "states_at_the_fermi_level_per_eV_per_atom": 0.21, "mean_states_per_eV_per_atom_in_ranges_from_the_fermi_level": {"−1.5 to 0 eV": 0.83, "−0.3 to 0 eV": 0.8, "0 to 0.3 eV": 0.18, "0 to 1.5 eV": 0.65}, "shares_at_the_fermi_level_percent": {"La 5d": 40, "Ge 4p": 23, "Sr 4d": 20, "La 4f": 3, "the rest": 14}, "states_at_the_fermi_level_per_eV_per_atom_of_its_element": {"Sr 4d": 0.14, "La 5d": 0.28, "La 4f": 0.023, "Ge 4s": 0.001, "Ge 4p": 0.12}}, "structure": {"cell": {"a": 4.62, "b": 11.346, "c": 11.563}, "sites": [["Sr", "2a", 0, 0, 0], ["Sr", "4e", 0.5, 0.2474, 0.0786], ["La", "2a", 0, 0, 0.6575], ["La", "4d", 0, 0.1732, 0.3303], ["Ge", "2b", 0.5, 0, 0.2244], ["Ge", "2b", 0.5, 0, 0.4451], ["Ge", "4e", 0.5, 0.1144, 0.8223]], "relaxed_in": "r²SCAN", "starting_structure": "a calculated one from the Alexandria database"}, "ground_state": {"method": "r²SCAN", "program": "our DFT code", "energy_above_hull_meV_per_atom": 80, "magnetic_order": "antiferromagnetic"}, "notes_on_the_results": {"notes": ["Within 1.5 eV of the Fermi level the density of states, per eV and atom and averaged over about 0.1 eV, is highest (1.19) at +1.30 eV. Within 1.5 eV of the Fermi level it is lowest (0.15) at +0.10 eV.", "The remaining notes are on the crystal's structure and ground state.", "Only some starts reach its moments, and DFT often gives such a metal moments that the real one lacks, so this one's may not be real."]}, "run_times": {"this_property": ["Our DFT code, r²SCAN single point with density of states, 4 runs (20 atoms, 72 k-points, 504-point k-mesh for the density of states, spin-polarised): 10 to 18 min each on 16 vCPUs (Intel Xeon), summing to 52 min.", "Of these, the runs added for the analysis of the shells (methods run: r²SCAN) used 6.4 vCPU-hours.", "Of these, the runs added for the analysis of the Fermi level (methods run: r²SCAN) used 7.5 vCPU-hours.", "A calculation may also rest on runs that weren't added for it."]}}